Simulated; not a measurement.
{"formula": "Sc2Ni3Pt3", "space_group": "Pmmm", "property": "surface energy and work function", "of": {"face": "(1 1 2)", "termination": "Sc2Ni3Pt3, with Sc2Ni3Pt3 at 2.22 Å beneath it as cut"}, "method": {"name": "r²SCAN on a slab", "program": "dft", "known_error": "In our r²SCAN tests on four faces of Fe and Ni, work functions were 0.25 to 1.0 eV too low, and Fe's mean surface energy matched measurement; other magnets' are untested."}, "notes": ["The slab was started in the crystal's magnetic order, and no other was tried at the face.", "The surface stress is rough: in our test on one face of a metal, it went from 0.8 to 1.9 N/m with the mesh and the thickness.", "The moments are sizes, for each element's outermost atoms, however deep those lie. Each is within a sphere whose radius is about 0.4 of its atom's shortest bond, so a change in that bond at the face changes the value by that alone.", "The cut breaks 15.6 Ni–Pt (2.65 to 2.77 Å), 11.7 Sc–Ni (2.68 to 2.76 Å), 11.7 Sc–Pt (2.71 to 2.74 Å), 3.9 Ni–Ni (2.71 Å) and 3.9 Pt–Pt (2.79 Å) bonds per nm², for the two new faces together.", "The slab is bare and stoichiometric. A learned potential (PET-OMat) chose its cut and starting positions, from which r²SCAN relaxed it. A reconstruction may have been missed, and no other thickness was tried.", "The values leave out spin–orbit coupling.", "The remaining notes are on the crystal's structure and ground state.", "r²SCAN can give a metal moments that are too large, or that the real one lacks, and can choose the wrong order."], "caution": "The crystal's structure or ground state is in some doubt; see the notes after the results.", "structure": {"cell": {"a": 3.802, "b": 3.875, "c": 7.709}, "sites": [["Sc", "2q", 0, 0, 0.2445], ["Ni", "1b", 0.5, 0, 0], ["Ni", "1e", 0, 0.5, 0], ["Ni", "1g", 0, 0.5, 0.5], ["Pt", "1d", 0.5, 0, 0.5], ["Pt", "2t", 0.5, 0.5, 0.2389]], "relaxed_in": "r²SCAN", "starting_structure": "a guess, made by putting other elements into another crystal's structure, and relaxing or resizing it with learned potentials", "slab": {"atoms": 40, "thickness_A": 11.1, "surface_cell": {"a": 5.43, "b": 9.43, "gamma": 90.6}}}, "values": {"surface_energy_J_per_m2": 1.94, "work_function_eV": 4.45, "tensile_surface_stress_averaged_over_directions_N_per_m": 2.1, "outer_atoms_move_out_from_slab_middle_A": {"Pt": -0.04, "Sc": 0.1, "Ni": -0.11}, "moment_within_spheres_of_topmost_atoms_μB": {"Ni": 0.64}, "their_moment_within_spheres_in_the_crystal_μB": {"Ni": 0.49}}, "ground_state": {"method": "r²SCAN", "program": "dft", "energy_above_hull_meV_per_atom": 2, "magnetic_order": "ferromagnetic"}, "notes_on_the_results": {"notes": ["The remaining notes are on the crystal's structure and ground state.", "Learned potentials relaxed some other structures of this formula and put them higher, and DFT didn't calculate them, so one may still be lower."]}, "run_times": {"this_property": ["The learned potential PET-OMat, first guess at the structure, which DFT may not use (8 atoms): 13 s on 4 vCPUs (AMD EPYC).", "The learned potential PET-OMat, screening and relaxations of candidate slabs, 3 runs (at most 96 atoms): from 17 s (1 face) to 2.0 min (12 faces) on 16 vCPUs, summing to 2.9 min.", "r²SCAN relaxation in a fixed cell, 3 runs (spin-polarised, cell with vacuum, 4 steps): from 51 s (16 atoms, 100 k-points) to 3.4 min (40 atoms, 28 k-points) on 16 vCPUs, summing to 5.2 min.", "r²SCAN single point, 6 runs (spin-polarised): from 19 s (8 atoms, 1,890 k-points) to 1.8 min (40 atoms, 60 k-points, cell with vacuum) on 16 vCPUs, summing to 5.9 min.", "Together these used 3.7 vCPU-hours.", "These runs were for 3 cuts of its faces together."]}}